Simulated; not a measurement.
{"formula": "SiO2", "space_group": "P3_221", "property": "a dopant's or impurity's charge states, levels and formation energy", "of": {"defect": "C on Si's site"}, "series": ["Guests on Si's site in SiO2 (P3_221)", "C on Si's site in different crystals"], "results": {"r²SCAN": {"method": {"name": "r²SCAN supercell at one k-point, searched from several starting structures in PBEsol, corrected for its size, and set against HSE06's band edges, with the energies of the states that are stable or nearly so from a larger supercell of 162 atoms", "program": "VASP 6.6.1 for the supercells and the alignment of the band edges, and our DFT code for the host's permittivities, gap in HSE06 and competing phases, with our own scripts for the search, the relaxations and the size correction", "known_error": "As it's run here, against 16 measured levels of s and p elements on a site (12 in Si or Ge), this method was 0.09 eV off on average, or 7% of the gap (34% at worst), where guessing mid-gap is 31% off. That passed our mark. It gave no value for 2 more. The tests of the method as it's run here weren't blind: the calculation, and our rules for which values count, were refined after results on those cases had been seen, though nothing was fitted to them. Localised holes have come out as much as 0.8 eV too deep, which for Zn in Ga₂O₃ was 108% of the measured depth. Formation energies were checked only for 8 interstitial 3d metals in Si, and were 0.43 eV (16%) from measured ones on average, and mostly too low.", "formation_energies": "They are VASP's, all lowered by 0.08 eV, which is our DFT code's difference from it on single points at a charge of 0, each with its own elements. That is because VASP's PAW files here are lighter."}, "values": {"host_band_gap_in_HSE06_eV": 7.79, "stable_charges": [1, 0, -2], "transition_levels": [{"charges": "+1/0", "rests_on": "the carrier's orbital in the distorted cell without it, which avoids self-interaction", "above_valence_band_eV": 2.02, "below_conduction_band_eV": 5.78, "kind": "hole localised at the defect"}, {"charges": "0/-2", "above_valence_band_eV": 7.25, "below_conduction_band_eV": 0.55}], "formation_energy_with_fermi_level_at_valence_band_top_eV": {"+2": 0.63, "+1": 0.06, "0": 2.08, "-1": 9.8, "-2": 16.57}, "formation_energy_with_fermi_level_in_mid_gap_eV": 2.08, "growth_for_these_energies": {"favours_the_defect": "most", "chemical_potentials_from_elements_at_0_K_eV": {"C": -1.89, "Si": -6.86}, "in_equilibrium_with": ["solid CO₂ from the Materials Project"]}, "unpaired_electrons": {"+1": 1, "0": 0, "-2": 0}, "capture_of_a_carrier": {"charge_before": 1, "captures": "electron", "zero_phonon_line_eV": 5.78, "relaxation_energy_eV": 2.75, "mean_phonon_energy_meV": 60, "huang_rhys_factor": 45.8, "classical_barrier_to_nonradiative_capture_eV": 0.83, "emission_peak_if_radiative_eV": 3.02, "emission_width_at_300_K_eV": 1.06}}, "bader_charges": {"method": "Bader's partition of r²SCAN's density in our DFT code, on VASP's structures and spins, in units of e. They are usually much smaller than formal charges.", "by_the_cell's_charge": {"0": {"guest": 2.33, "atom_that_it_replaces": 3.37, "nearest_neighbours": [{"element": "O", "count": 4, "mean_charge": -1.43, "in_the_perfect_crystal": -1.68}]}, "−2": {"guest": 1.1, "atom_that_it_replaces": 3.37, "nearest_neighbours": [{"element": "O", "count": 3, "mean_charge": -1.43, "in_the_perfect_crystal": -1.68}]}}}, "second_code": {"method": "Our DFT code repeated the stable states in r²SCAN as single points on VASP's structures and spins, with its own PAW files and its own energies of the elements. It then searched each for a lower electronic state, with the spin free and the atoms held. The structures, the band edges, any change in a larger supercell and any hydrogen-like estimate are taken from the first calculation, so those aren't checked. For a localised carrier only the closed shell at its structure was repeated, since its energy is taken from that.", "levels_above_valence_band": {"(+1/0)": {"VASP_eV": 2.02, "dft_eV": 2.11, "difference_as_percent_of_the_gap": 1.2}, "(0/−2)": {"VASP_eV": 7.25, "dft_eV": 7.28, "difference_as_percent_of_the_gap": 0.4}}, "formation_energy_from_the_elements_in_mid_gap": {"VASP_eV": 7.13, "dft_eV": 7.05, "difference_as_percent": -1.1}, "search_by_charge": {"0": "It found no state more than 0.05 eV lower.", "−2": "It found no state more than 0.05 eV lower."}}}, "HSE06": {"method": {"name": "HSE06 supercell at one k-point, with the atoms relaxed from where r²SCAN left them after a search in PBEsol, and also from where the other hybrid did, and corrected for its size, with r²SCAN's changes of energy in a larger supercell of 162 atoms", "program": "Our DFT code, after the semilocal runs in VASP 6.6.1, with our own scripts for the search, the relaxations and the size correction", "known_error": "As it's run here, against 18 measured levels of s and p elements on a site (13 in Si or Ge), this method was 0.08 eV off on average, or 9% of the gap (36% at worst), and mostly too high, where guessing mid-gap is 32% off. That passed our mark. The tests of the method as it's run here weren't blind: the calculation, and our rules for which values count, were refined after results on those cases had been seen, though nothing was fitted to them. It usually binds a localised hole less deeply than the study in r²SCAN does."}, "values": {"host_band_gap_eV": 7.82, "stable_charges": [2, 1, 0, -2], "transition_levels": [{"charges": "+2/+1", "above_valence_band_eV": 0.77, "below_conduction_band_eV": 7.05}, {"charges": "+1/0", "above_valence_band_eV": 0.88, "below_conduction_band_eV": 6.94}, {"charges": "0/-2", "above_valence_band_eV": 7.33, "below_conduction_band_eV": 0.5}], "capture_of_a_carrier": {"charge_before": 1, "captures": "electron", "zero_phonon_line_eV": 6.94, "relaxation_energy_eV": 2.94, "mean_phonon_energy_meV": 63, "huang_rhys_factor": 46.6, "classical_barrier_to_nonradiative_capture_eV": 1.37, "emission_peak_if_radiative_eV": 4.01, "emission_width_at_300_K_eV": 1.11}, "further_charges_may_be_stable": true}}, "DD-RSH-CAM": {"method": {"name": "DD-RSH-CAM supercell at one k-point, with the atoms relaxed from where r²SCAN left them after a search in PBEsol, and also from where the other hybrid did, and corrected for its size, with r²SCAN's changes of energy in a larger supercell of 162 atoms", "program": "Our DFT code, after the semilocal runs in VASP 6.6.1, with our own scripts for the search, the relaxations and the size correction", "known_error": "As it's run here, against 16 measured levels of s and p elements on a site (13 in Si or Ge), this method was 0.10 eV off on average, or 10% of the gap (42% at worst), and mostly too high, where guessing mid-gap is 31% off. That passed our mark. It gave no value for 2 more. The tests of the method as it's run here weren't blind: the calculation, and our rules for which values count, were refined after results on those cases had been seen, though nothing was fitted to them. Localised holes have come out over 1 eV too deep, which for Li in MgO is over 150% of the measured depth."}, "values": {"host_band_gap_eV": 10.96, "stable_charges": [2, 1, 0, -2], "transition_levels": [{"charges": "+2/+1", "above_valence_band_eV": 2.55, "below_conduction_band_eV": 8.41}, {"charges": "+1/0", "above_valence_band_eV": 3.17, "below_conduction_band_eV": 7.79}, {"charges": "0/-2", "above_valence_band_eV": 9.77, "below_conduction_band_eV": 1.19}], "capture_of_a_carrier": {"charge_before": 1, "captures": "electron", "zero_phonon_line_eV": 7.79, "relaxation_energy_eV": 3.19, "mean_phonon_energy_meV": 66, "huang_rhys_factor": 48.1, "classical_barrier_to_nonradiative_capture_eV": 1.66, "emission_peak_if_radiative_eV": 4.6, "emission_width_at_300_K_eV": 1.17}, "further_charges_may_be_stable": true}}}, "agreement": "The functionals r²SCAN, HSE06 and DD-RSH-CAM agree that this defect can turn positive (a donor level) or negative (an acceptor level), but not on its charges: in r²SCAN it is stable at a charge of +1, 0 and −2; in HSE06 and DD-RSH-CAM at +2, +1, 0 and −2. A level counts here however deep it is, and needn't dope the crystal. Further charges may be stable in HSE06 and DD-RSH-CAM. Of the levels that can be compared, (+1/0) differs most: r²SCAN, HSE06 and DD-RSH-CAM put it 26%, 11% and 29% of the way up their gaps, and differ by 18% of the gap. These results aren't independent: the hybrids start from r²SCAN's structures and spins, or from each other's, and try no other charge, and r²SCAN takes HSE06's band edges.", "formation_energy_from_the_elements_in_mid_gap": {"about": "The guest comes from its element at 0 K, and any atom that it replaces returns to its own, so no compound limits their chemical potentials. The Fermi level is in the middle of HSE06's gap, and each method has its own lowest charge there. The elements have r²SCAN's structures and magnetic orders in each method, but for weak moments and moves worth under 0.05 eV, and any change that r²SCAN found in a larger supercell is added in each. Unless it's noted otherwise, the r²SCAN and rev-vdW-DF2 values are VASP's, shifted by our DFT code's difference from it on single points in r²SCAN. The HSE06 value comes from the same code and supercells as its levels, with no dispersion forces. The rev-vdW-DF2 value comes from single points in VASP on r²SCAN's structures and spins, at each charge within 0.5 eV of the lowest in r²SCAN. HSE06's and rev-vdW-DF2's formation energies haven't been checked against measurements.", "r²SCAN": {"program": "VASP, shifted towards our DFT code", "charge": 0, "energy_eV": 7.05}, "HSE06": {"program": "our DFT code", "charge": 0, "energy_eV": 6.67, "by_charge_with_fermi_level_at_valence_band_top_eV": {"+2": 5.01, "+1": 5.79, "0": 6.67, "−2": 21.32}}, "rev-vdW-DF2": {"program": "VASP, shifted towards our DFT code", "charge": 0, "energy_eV": 6.36}, "agreement": {"on_the_sign": "they agree", "spread_eV": 0.69, "spread_as_percent_of_the_mean_size": 10}}, "explaining_quantities": {"about": "These are for the first supercell, and the charges that came out stable, except those whose energy is only an estimate. Each functional relaxes from the last one's structure, and stops once it's predicted to gain under 8 meV more (16 in r²SCAN, after its first step), so distances may be a few hundredths of an Å off its own minimum, or still the last one's. One k-point can split bonds that should be equal, by as much as 6% for a soft centre in a narrow gap, and so a splitting of that size doesn't show a real distortion. A guest's move off its site may be false too. Orbitals are Kohn–Sham ones at the supercell's one k-point, which misses the band edges, and count from that functional's own valence-band top with no correction for the cell's charge, so they aren't transition levels. The nearest atoms needn't all be bonded.", "host_band_edges_on_r²SCAN's_structure_with_the_mean_potentials_aligned": {"r²SCAN": {"valence_band_top_eV": 0.0, "conduction_band_bottom_eV": 6.6}, "HSE06": {"valence_band_top_eV": -0.89, "conduction_band_bottom_eV": 6.9}}, "host_static_permittivity_in_r²SCAN_principal_values": [4.4, 4.4, 4.6], "r²SCAN": {"moments_and_shares": "within VASP's atomic spheres", "nearest_atoms_of_the_replaced_atom_Å": {"O": [1.61, 1.61, 1.62, 1.62]}, "by_charge": {"+1": {"nearest_atoms_Å": {"O": [1.27, 1.28, 1.28, 2.5]}, "guest_off_its_site_Å": 0.72, "largest_move_of_a_host_atom_Å": 0.43, "percent_of_the_trapped_carrier_on_the_guest": 0}, "0": {"no_atom_moved_in_this_functional": true, "nearest_atoms_Å": {"O": [1.38, 1.39, 1.39, 1.39]}, "guest_off_its_site_Å": 0.09, "largest_move_of_a_host_atom_Å": 0.29, "the_cell's_moment_μB": 0, "highest_filled_orbital": {"eV": 0.13, "percent_on_the_guest": 0}, "lowest_empty_orbital": {"eV": 7.06, "percent_on_the_guest": 1}}, "-2": {"nearest_atoms_Å": {"O": [1.43, 1.44, 1.44], "Si": [2.22]}, "guest_off_its_site_Å": 0.22, "largest_move_of_a_host_atom_Å": 1.61, "the_cell's_moment_μB": 0, "highest_filled_orbital": {"eV": 2.12, "percent_on_the_guest": 15}, "lowest_empty_orbital": {"eV": 6.95, "percent_on_the_guest": 5}}}}, "HSE06": {"moments_and_shares": "Hirshfeld's and Voronoi's, in our DFT code", "nearest_atoms_of_the_replaced_atom_Å": {"O": [1.61, 1.61, 1.61, 1.61]}, "by_charge": {"+2": {"nearest_atoms_Å": {"O": [1.25, 1.26, 1.3, 2.24]}, "guest_off_its_site_Å": 0.75, "largest_move_of_a_host_atom_Å": 2.23, "the_cell's_moment_μB": 0, "highest_filled_orbital": {"eV": 0.16, "percent_on_the_guest": 0}, "lowest_empty_orbital": {"eV": 7.0, "percent_on_the_guest": 46}}, "+1": {"nearest_atoms_Å": {"O": [1.27, 1.28, 1.28, 2.48]}, "guest_off_its_site_Å": 0.7, "largest_move_of_a_host_atom_Å": 0.42, "the_cell's_moment_μB": 1, "moment_on_the_guest_μB": 0.0, "highest_filled_orbital": {"eV": -0.03, "percent_on_the_guest": 0}, "lowest_empty_orbital": {"eV": 3.33, "percent_on_the_guest": 0}}, "0": {"nearest_atoms_Å": {"O": [1.38, 1.38, 1.39, 1.39]}, "guest_off_its_site_Å": 0.09, "largest_move_of_a_host_atom_Å": 0.29, "the_cell's_moment_μB": 0, "highest_filled_orbital": {"eV": 0.11, "percent_on_the_guest": 1}, "lowest_empty_orbital": {"eV": 8.29, "percent_on_the_guest": 0}}, "-2": {"nearest_atoms_Å": {"O": [1.42, 1.42, 1.43], "Si": [2.18]}, "guest_off_its_site_Å": 0.15, "largest_move_of_a_host_atom_Å": 1.69, "the_cell's_moment_μB": 0, "highest_filled_orbital": {"eV": 2.21, "percent_on_the_guest": 21}, "lowest_empty_orbital": {"eV": 8.14, "percent_on_the_guest": 2}}}}, "DD-RSH-CAM": {"moments_and_shares": "Hirshfeld's and Voronoi's, in our DFT code", "nearest_atoms_of_the_replaced_atom_Å": {"O": [1.59, 1.59, 1.59, 1.59]}, "by_charge": {"+2": {"nearest_atoms_Å": {"O": [1.23, 1.24, 1.28, 2.2]}, "guest_off_its_site_Å": 0.78, "largest_move_of_a_host_atom_Å": 2.3, "the_cell's_moment_μB": 0, "highest_filled_orbital": {"eV": 0.21, "percent_on_the_guest": 0}, "lowest_empty_orbital": {"eV": 10.84, "percent_on_the_guest": 49}}, "+1": {"nearest_atoms_Å": {"O": [1.25, 1.26, 1.26, 2.44]}, "guest_off_its_site_Å": 0.69, "largest_move_of_a_host_atom_Å": 0.42, "the_cell's_moment_μB": 1, "moment_on_the_guest_μB": 0.0, "highest_filled_orbital": {"eV": -0.06, "percent_on_the_guest": 0}, "lowest_empty_orbital": {"eV": 7.75, "percent_on_the_guest": 0}}, "0": {"nearest_atoms_Å": {"O": [1.37, 1.37, 1.37, 1.37]}, "guest_off_its_site_Å": 0.07, "largest_move_of_a_host_atom_Å": 0.27, "the_cell's_moment_μB": 0, "highest_filled_orbital": {"eV": 0.09, "percent_on_the_guest": 1}, "lowest_empty_orbital": {"eV": 11.43, "percent_on_the_guest": 0}}, "-2": {"nearest_atoms_Å": {"O": [1.4, 1.41, 1.42], "Si": [2.22]}, "guest_off_its_site_Å": 0.11, "largest_move_of_a_host_atom_Å": 1.73, "the_cell's_moment_μB": 0, "highest_filled_orbital": {"eV": 2.79, "percent_on_the_guest": 30}, "lowest_empty_orbital": {"eV": 11.27, "percent_on_the_guest": 2}}}}}, "structure": {"host": {"relaxed_in": "r²SCAN", "relaxed_by": "our DFT code", "cell": {"a": 4.92, "c": 5.416}, "sites": [["Si", "3a", 0.4689, 0, "2/3"], ["O", "6c", 0.1439, 0.7308, 0.5489]], "starting_structure": "a measured one from the Crystallography Open Database"}, "defect_in_r²SCAN": {"supercell_vectors_Å": [[-4.92, -8.521, 0.0], [-9.839, 0.0, 0.0], [0.0, 0.0, -10.832]], "the_16_nearest_atoms_from_the_guest_by_charge_Å": {"+1": [["O", -0.54, -1.11, -0.3], ["O", -0.54, 0.65, 0.96], ["O", 1.05, 0.39, -0.62], ["O", 1.46, -1.05, 1.73], ["Si", 1.78, 1.73, -1.37], ["Si", -0.54, -2.45, -1.36], ["Si", -0.53, 1.84, 2.18], ["O", -1.69, 1.28, -2.03], ["O", 0.73, 2.19, -2.46], ["O", 0.93, -2.7, -1.93], ["O", 2.05, 2.87, -0.28], ["O", 0.94, 2.0, 2.76], ["O", -1.57, -2.07, -2.53], ["O", -1.0, 3.17, 1.45], ["O", -3.58, 0.17, -0.66], ["Si", -3.13, 1.56, -1.35]], "0": [["O", -0.82, -1.0, -0.5], ["O", -0.82, 1.0, 0.5], ["O", 0.81, -0.51, 1.01], ["O", 0.81, 0.5, -1.01], ["Si", 1.31, 1.9, -1.7], ["Si", 1.32, -1.9, 1.7], ["Si", -1.02, -2.1, -1.7], ["Si", -1.02, 2.1, 1.7], ["O", 0.38, 2.44, 2.4], ["O", 0.39, -2.44, -2.4], ["O", 1.54, -3.09, 0.63], ["O", 1.54, 3.1, -0.63], ["O", 0.27, 2.42, -2.82], ["O", 0.28, -2.43, 2.82], ["O", -2.22, 1.77, -2.51], ["O", -2.22, -1.78, 2.51]], "-2": [["O", -0.93, -0.84, -0.69], ["O", 0.91, 0.51, -0.99], ["O", -0.81, 1.13, 0.39], ["Si", 1.1, -1.02, 1.64], ["O", 0.98, 0.5, 2.33], ["Si", 1.25, 1.94, -1.71], ["Si", -1.08, -2.03, -1.77], ["Si", -1.11, 2.28, 1.53], ["O", 1.49, -2.49, 0.56], ["O", 0.14, -1.97, 2.62], ["O", 0.32, -2.42, -2.47], ["O", 1.54, 3.14, -0.66], ["O", 0.2, 2.8, 2.3], ["O", 0.16, 2.52, -2.75], ["O", 2.66, -1.28, 2.31], ["O", -2.14, 1.65, 2.65]]}}}, "notes": {"on all the methods": ["Charges from +2 to −2 were calculated, in a supercell of 72 atoms whose images lie 9.8 Å apart. There, at one mean-value k-point, away from Γ, VASP relaxed 50 defect structures with PBEsol, and then, with r²SCAN, the best at each charge that the defect held. A relaxation stops, often at its first step in the second functional, once it is predicted to gain under 4 meV more in the first or 8 meV in the second (16 after its first step), and that gain is counted. One that runs out of steps may have up to 50 meV left. The size correction (after Kumagai and Oba) uses a static permittivity of 4.4 to 4.6 by axis. Of the structures in PBEsol, 16 began from random distortions, at charges of 0 and −2, and two of these came to no usable end. Where PBEsol left other forms near the best there, the lowest few were relaxed in r²SCAN too. Last, seven in PBEsol began from the best structure of a nearby charge. That stage found no clearly lower state that is counted. Since the first supercell's size can decide between close structures, three more of them, at a charge of −2, were relaxed in r²SCAN in a larger one too. So was one that came of relaxing a winner's structure at a nearby charge in the first supercell, at a charge of −1. For the charge −2 such a structure lies 0.73 eV (9% of HSE06's gap) below the earlier choice there, and 0.20 eV above it in the first supercell. It takes that one's place in both cells. A structure that was replaced didn't go on to the hybrids, in which it could be the lower.", "At a charge of −2 even the tetrahedra far from the defect turn, though they keep their bonds, so the energy there depends more than usual on the cell's size.", "An electron that might trap itself beside it wasn't sought.", "Only the nearest neighbours are listed, so longer bonds may be left out.", "Every value leaves out spin–orbit coupling, which in r²SCAN hardly changes the host's gap.", "The host was relaxed with its symmetry kept. On a coarser k-mesh that both codes took, VASP's gap with the supercell's PAW files differs from our DFT code's in HSE06 by −0.005 eV (−0.1%), and in DD-RSH-CAM by −0.001 eV (+0.0%).", "DD-RSH-CAM's share of exact exchange comes from the electronic permittivity in r²SCAN, and wasn't made self-consistent. Fitted to the screening in the random-phase approximation on r²SCAN's bands, its inverse range is 1.42 Å⁻¹.", "The search can still miss a lower structure. In 91 settled defects of a random sample, twelve further random starting structures at each charge that they held lowered the least energy at some Fermi level by over 0.1 eV in 11, in r²SCAN's first supercell. The median of those falls was 0.4 eV (17% of the gap), and the largest 1.9 eV. Counting unstable charges too, 27 of 424 states fell by over 0.1 eV. This record's values include no such further random structures.", "To scale any error here, 0.1 eV is 1.3% of this crystal's gap in HSE06. The tests and other runs of ours that the methods' notes cite mostly used earlier builds of the programs."], "on r²SCAN": ["Aligned by the mean electrostatic potential, HSE06's valence-band top lies 0.89 eV below r²SCAN's, and its conduction-band bottom 0.30 eV above r²SCAN's, whose gap is 6.60 eV with the supercell's settings. Unless it is said below, a deep level stays put while those edges move, so its depth changes by that edge's shift.", "With r²SCAN, VASP also relaxed the states that are stable or nearly so in a larger supercell, of 162 atoms whose images lie 13.8 Å apart, and corrected them likewise. That changed their energies by −0.18 eV at +1 with the hole trapped, −0.13 eV at 0, −0.09 eV at −1 and −0.09 eV at −2. The results include those changes, while the structures and the relaxation that follows a capture are the first cell's. Any other charge takes the change of the nearest one that was repeated without a trapped carrier, or of that one's earlier structure where the larger cell chose another. Counting from the valence-band top, and with the structures that the larger cell chose, the first cell alone gave (+1/0) at 1.97 eV; (0/−2) at 7.23 eV. A still larger cell might move the formation energy by up to as much again, either way.", "At the level (+1/0) the hole is localised on a single O (one with 1 C and 1 Si neighbours). Its energy is taken from the orbital that it empties, in the distorted cell with that orbital filled, since r²SCAN would spread it out, and moves with the valence-band top from r²SCAN to HSE06. The level (0/−2) takes more than one electron at once (negative U), and there the charge −1 lies 0.47 eV higher.", "At a charge of 0, it has 4 O at 1.39 Å, where Si had 4 O at 1.61 Å. At a charge of −2, it has 3 O at 1.44 Å, where Si had 4 O at 1.61 Å (of which 1 O is now 2.57 Å away), and one O atom has moved 1.6 Å away from the defect's site. At a charge of +1 the defect has the localised hole. 90% of its orbital is on one O. The O's bond to C, of 1.39 Å, lengthens by 1.11 Å, and its bond to Si, of 1.64 Å, hardly changes. The O moves 0.58 Å relative to those neighbours. A bond breaks between one C and one O, which part from 1.39 to 2.50 Å.", "At a charge of +2 it or the atoms near it can rearrange, but the best such structure that was found misses being stable by 0.57 eV where it comes nearest: it has 3 O at 1.26 to 1.31 Å, where Si had 4 O at 1.61 Å (of which 1 O is now 2.25 Å away), and lies 0.8 Å off the site, and one O atom has moved 2.2 Å off its site, and two O have formed a bond of 1.43 Å.", "At a charge of +1 the defect can capture an electron from the conduction-band bottom, which frees 5.78 eV. The atoms then move, by 6.3 amu^½ Å in mass-weighted distance, and give 2.75 eV to phonons, so the emission peaks at 3.02 eV. Of that relaxation, 0.37 eV is the correction for the cell's size, mostly for the ions' polarisation beyond it. The motion and its forces are only those within the cell. By the forces that set off that motion, the phonons' mean energy is 60 meV, and so the Huang–Rhys factor is 46. That makes the band 0.96 eV wide at half its height in the cold, and 1.06 eV at 300 K. The two states' parabolas cross 0.83 eV up, which is the classical barrier to capture without light. Any error in HSE06's gap passes into these energies. Stiff modes rule the phonons' mean energy, so the Huang–Rhys factor is a lower bound. In our tests of an earlier version of this method in GaN, emission peaks were 0.15 to 0.9 eV too low, or 4 to 26% of its gap.", "By this method a hole also traps itself in the perfect crystal, by 0.68 eV, so no more than the rest of its depth binds it to the defect.", "O₂ is taken as no richer than at 1000 K and 1 bar, and all else is at 0 K.", "HSE06 often makes so wide a gap too narrow, by a few tenths of an eV or, in the widest, by over 2 eV, so levels may lie further from one edge or both than is given, and one just inside the true gap may be missed. The edges' error also passes into the formation energies of charged states, and of those with a shallow or localised carrier.", "The chemical potentials rest on energies at 0 K in r²SCAN, by our DFT code, of the elements, the host and any competing phases, each relaxed within its symmetry and searched for lower magnetic states in small cells. Those phases were picked from lists of known and predicted crystals by earlier calculations and learned potentials' estimates, so one may have been missed. Unmeasured cells that seem to be only the host with a little of the guest weren't counted.", "The formation energy depends only on the difference between the two chemical potentials, and other pairs may give the same.", "The potentials depend on a compound that is made of molecules, and is counted as a solid at 0 K. If it's a gas in a real growth, the defect's cost could differ by an eV or more."], "on HSE06": ["Our DFT code then relaxed the perfect cell and seven of the defect's structures in HSE06, on the same lattice. The perfect cell's atoms moved by up to 0.02 Å, which gained 0.04 eV, and the defect's structures were given the same moves beforehand. The valence-band top and the gap of 7.82 eV are HSE06's by our DFT code for the crystal's own cell, whose atoms were relaxed likewise, but on a k-mesh and with its symmetry kept. That widened the gap by 0.03 eV.", "At each structure's end our DFT code searched for a lower electronic state, with the net spin free. The atoms were held in that search, so it can miss a state that is lower only once they have moved. For the states that count it found none more than 0.03 eV lower.", "At a charge of −2 the defect was also relaxed from the structure and spin that it has in DD-RSH-CAM, which gave the state that counts, whose gain on relaxing is from there.", "With r²SCAN, VASP also relaxed the states that are stable or nearly so in a larger supercell, of 162 atoms whose images lie 13.8 Å apart, and corrected them likewise. That changed their energies by −0.18 eV at +1, −0.13 eV at 0, −0.09 eV at −1 and −0.09 eV at −2. HSE06 wasn't run in that cell, and its energies at those charges are given the same changes. Any other charge takes the change of the nearest one that was repeated without a trapped carrier, or of that one's earlier structure where the larger cell chose another. Where its own hole is spread and not trapped, that state takes the change of the one without it.", "As the Fermi level rises through the gap, the defect's charge goes from +2 to +1, then 0, then −2. (+2/+1) lies 0.77 eV above the valence-band top and 7.05 eV below the conduction-band bottom. (+1/0) lies 0.88 eV above the valence-band top and 6.94 eV below the conduction-band bottom. (0/−2) lies 7.33 eV above the valence-band top and 0.50 eV below the conduction-band bottom. It takes more than one electron at once (negative U), and there the charge −1 lies 0.61 eV higher.", "Counting from the valence-band top, the study from r²SCAN's energies, in HSE06's gap of 7.79 eV on r²SCAN's structure, has (+1/0) at 2.02 eV; (0/−2) at 7.25 eV. That study's energy at a charge of +1 isn't plain r²SCAN's, whose self-interaction tends to spread a carrier. The trapped hole's energy is taken from its orbital, as calculated in the same structure without that carrier.", "At a charge of 0, it has 4 O at 1.38 Å, where Si had 4 O at 1.61 Å. At a charge of +1, with one unpaired electron and 87% of the atoms' spin on one O, it has 3 O at 1.28 Å, where Si had 4 O at 1.61 Å (of which 1 O is now 2.48 Å away), and lies 0.7 Å off the site. At a charge of +2, it has 3 O at 1.25 to 1.30 Å, where Si had 4 O at 1.61 Å (of which 1 O is now 2.24 Å away), and lies 0.8 Å off the site, and one O atom has moved 2.2 Å off its site, and two O have formed a bond of 1.40 Å. At a charge of −2, it has 3 O at 1.42 Å, where Si had 4 O at 1.61 Å (of which 1 O is now 2.57 Å away), and one O atom has moved 1.7 Å off its site.", "The defect's own relaxation in HSE06 gained 0.04 eV at +2, 0.03 eV at +1, 0.01 eV at 0, 0.01 eV at −1 and 0.52 eV at −2. With self-interaction taken out, the study in r²SCAN traps a hole 2.02 eV from the valence-band top, at a charge of +1. Methods can differ by half an eV or more on such a carrier, even on one structure.", "At a charge of +1 the defect can capture an electron from the conduction-band bottom, which frees 6.94 eV. The atoms then move, by 6.3 amu^½ Å in mass-weighted distance, and give 2.94 eV to phonons, so the emission peaks at 4.01 eV. Of that relaxation, 0.37 eV is the correction for the cell's size, mostly for the ions' polarisation beyond it. The motion and its forces are only those within the cell. By the forces that set off that motion, the phonons' mean energy is 63 meV, and so the Huang–Rhys factor is 47. That makes the band 1.01 eV wide at half its height in the cold, and 1.11 eV at 300 K. The two states' parabolas cross 1.4 eV up, which is the classical barrier to capture without light. Any error in HSE06's gap passes into these energies. Stiff modes rule the phonons' mean energy, so the Huang–Rhys factor is a lower bound. This hybrid's light, as it's calculated here, wasn't checked against measurement.", "The charge +1 is stable by only 0.05 eV, which is within this method's error, so it may not be stable at all. In the study in r²SCAN, the last hole at a charge of +2 is bound hardly more deeply, if at all, than one that traps itself in the perfect crystal, which gains 0.68 eV with its self-interaction avoided. So it may belong or pass to the host, and that charge may not be stable. HSE06 often makes so wide a gap too narrow, by a few tenths of an eV or, in the widest, by over 2 eV, so levels may lie further from one edge or both than is given, and one just inside the true gap may be missed.", "The search didn't go past a charge of +2, at which two O are bonded to each other. Such a state can often take a further hole, so a higher charge may be stable.", "The search can miss holes that are trapped on separate anions, and the hybrid was given a further start for them only where its notes say so, on one choice of atoms. So a state with several holes may lie lower than any here, by some tenths of an eV or more, which would move or add levels on the valence band's side.", "At a charge of +2, some of the holes are in a bond between the host's own O atoms. In HSE06 the lowest such bond that we found in the perfect crystal, calculated likewise, has its own level (+2/0) 0.93 eV below the valence-band top. To move two of the defect's holes into one far away would cost 3.62 eV at +2 (by that bond's energy in the first supercell).", "This C has no valence electron left to give once the defect's charge is 0, so at +2 the further holes are on the host's atoms."], "on DD-RSH-CAM": ["Our DFT code then relaxed the perfect cell and seven of the defect's structures in DD-RSH-CAM, on the same lattice. The perfect cell's atoms moved by up to 0.10 Å, which gained 1.10 eV, and the defect's structures were given the same moves beforehand. The valence-band top and the gap of 10.96 eV are DD-RSH-CAM's by our DFT code for the crystal's own cell, whose atoms were relaxed likewise, but on a k-mesh and with its symmetry kept. That widened the gap by 0.13 eV. DD-RSH-CAM's share of exact exchange falls from 100% at short range to 42% at long range, which is the inverse of the crystal's electronic permittivity, and is half way between at 0.3 Å.", "At each structure's end our DFT code searched for a lower electronic state, with the net spin free. The atoms were held in that search, so it can miss a state that is lower only once they have moved. For the states that count it found none more than 0.03 eV lower.", "At a charge of −2 the defect was also relaxed from the structure and spin that it has in HSE06, which gave no clearly lower state that it holds tightly.", "With r²SCAN, VASP also relaxed the states that are stable or nearly so in a larger supercell, of 162 atoms whose images lie 13.8 Å apart, and corrected them likewise. That changed their energies by −0.18 eV at +1, −0.13 eV at 0, −0.09 eV at −1 and −0.09 eV at −2. DD-RSH-CAM wasn't run in that cell, and its energies at those charges are given the same changes. Any other charge takes the change of the nearest one that was repeated without a trapped carrier, or of that one's earlier structure where the larger cell chose another. Where its own hole is spread and not trapped, that state takes the change of the one without it.", "As the Fermi level rises through the gap, the defect's charge goes from +2 to +1, then 0, then −2. (+2/+1) lies 2.55 eV above the valence-band top and 8.41 eV below the conduction-band bottom. (+1/0) lies 3.17 eV above the valence-band top and 7.79 eV below the conduction-band bottom. (0/−2) lies 9.77 eV above the valence-band top and 1.19 eV below the conduction-band bottom. It takes more than one electron at once (negative U), and there the charge −1 lies 0.44 eV higher.", "Counting from the valence-band top, the study from r²SCAN's energies, in HSE06's gap of 7.8 eV, has (+1/0) at 2.02 eV; (0/−2) at 7.25 eV. That puts (+1/0) 5.78 eV and (0/−2) 0.55 eV below HSE06's conduction-band bottom. That study's energy at a charge of +1 isn't plain r²SCAN's, whose self-interaction tends to spread a carrier. The trapped hole's energy is taken from its orbital, as calculated in the same structure without that carrier.", "At a charge of 0, it has 4 O at 1.37 Å, where Si had 4 O at 1.59 Å. At a charge of +1, with one unpaired electron and 90% of the atoms' spin on one O, it has 3 O at 1.26 Å, where Si had 4 O at 1.59 Å (of which 1 O is now 2.44 Å away), and lies 0.7 Å off the site. At a charge of +2, it has 3 O at 1.23 to 1.28 Å, where Si had 4 O at 1.59 Å (of which 1 O is now 2.20 Å away), and lies 0.8 Å off the site, and one O atom has moved 2.3 Å off its site, and two O have formed a bond of 1.37 Å. At a charge of −2, it has 3 O at 1.41 Å, where Si had 4 O at 1.59 Å (of which 1 O is now 2.56 Å away), and one O atom has moved 1.7 Å off its site.", "The defect's own relaxation in DD-RSH-CAM gained 0.71 eV at +2, 0.12 eV at +1, 0.09 eV at 0, 0.17 eV at −1 and 0.61 eV at −2. With self-interaction taken out, the study in r²SCAN traps a hole 2.02 eV from the valence-band top, at a charge of +1. Methods can differ by half an eV or more on such a carrier, even on one structure.", "At a charge of +1 the defect can capture an electron from the conduction-band bottom, which frees 7.79 eV. The atoms then move, by 6.5 amu^½ Å in mass-weighted distance, and give 3.19 eV to phonons, so the emission peaks at 4.60 eV. Of that relaxation, 0.39 eV is the correction for the cell's size, mostly for the ions' polarisation beyond it. The motion and its forces are only those within the cell. By the forces that set off that motion, the phonons' mean energy is 66 meV, and so the Huang–Rhys factor is 48. That makes the band 1.08 eV wide at half its height in the cold, and 1.17 eV at 300 K. The two states' parabolas cross 1.7 eV up, which is the classical barrier to capture without light. Any error in DD-RSH-CAM's gap passes into these energies. Stiff modes rule the phonons' mean energy, so the Huang–Rhys factor is a lower bound. This hybrid's light, as it's calculated here, wasn't checked against measurement.", "In the study in r²SCAN, the last hole at a charge of +2 is bound hardly more deeply, if at all, than one that traps itself in the perfect crystal, which gains 0.68 eV with its self-interaction avoided. So it may belong or pass to the host, and that charge may not be stable. In our tests on oxides of Zn, Cd or main-group metals, DD-RSH-CAM's gap was usually wider than the measured one, in nine of them by 0.7 eV on average. So this gap may be too wide, and levels may lie nearer one edge or both than is given.", "The search didn't go past a charge of +2, at which two O are bonded to each other. Such a state can often take a further hole, so a higher charge may be stable.", "The search can miss holes that are trapped on separate anions, and the hybrid was given a further start for them only where its notes say so, on one choice of atoms. So a state with several holes may lie lower than any here, by some tenths of an eV or more, which would move or add levels on the valence band's side.", "At a charge of +2, some of the holes are in a bond between the host's own O atoms. We have no sound result for such a bond in the perfect crystal, which may form it as readily, so a level at which it forms may be the host's rather than the guest's.", "This C has no valence electron left to give once the defect's charge is 0, so at +2 the further holes are on the host's atoms."]}, "run_times": ["HSE06 single point, with a search for lower states, in our DFT code, 2 runs (72 atoms): 13 to 15 s each on one H200.", "HSE06 relaxation, with a search for lower states, in our DFT code, 4 runs (72 atoms): 12 to 24 s each on one H200.", "HSE06 band edges of the host in our DFT code (9 atoms): 10 s on 16 vCPUs (AMD EPYC).", "HSE06 relaxation of the host's own cell in our DFT code (9 atoms): 19 s on 8 vCPUs (AMD EPYC).", "HSE06 band edges of the host in our DFT code (9 atoms): 29 s on 8 vCPUs (Intel Xeon).", "HSE06 relaxation, with a search for lower states, in our DFT code, 3 runs (72 atoms): 321 to 493 s each on 8 vCPUs (AMD EPYC, Intel Xeon).", "HSE06 relaxation, with a search for lower states, in our DFT code, 2 runs (72 atoms): 16 to 21 s each on one H100.", "DD-RSH-CAM single point, with a search for lower states, in our DFT code, 2 runs (72 atoms): 14 to 16 s each on one H200.", "DD-RSH-CAM relaxation, with a search for lower states, in our DFT code, 5 runs (72 atoms): 19 to 109 s each on one H200.", "DD-RSH-CAM band edges of the host in our DFT code (9 atoms): 22 s on 16 vCPUs (AMD EPYC).", "DD-RSH-CAM relaxation of the host's own cell in our DFT code (9 atoms): 56 s on 8 vCPUs (AMD EPYC).", "DD-RSH-CAM band edges of the host in our DFT code (9 atoms): 30 s on 8 vCPUs (AMD EPYC).", "DD-RSH-CAM relaxation, with a search for lower states, in our DFT code (72 atoms): 21 s on one H100.", "DD-RSH-CAM relaxation, with a search for lower states, in our DFT code, 3 runs (72 atoms): 556 to 1,066 s each on 8 vCPUs (AMD EPYC, Intel Xeon).", "HSE06 single point of a reference in our DFT code, 2 runs (2 to 4 atoms): 11 to 24 s each on 8 vCPUs (AMD EPYC).", "r²SCAN single point, with a search for lower states, in our DFT code, 4 runs (72 atoms): 25 to 70 s each on 8 vCPUs (AMD EPYC).", "r²SCAN single point of a reference in our DFT code, 2 runs (2 to 4 atoms): 3 to 4 s each on 8 vCPUs (AMD EPYC)."]}